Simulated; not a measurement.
{"formula": "Zr2GeSb", "space_group": "R-3m", "property": "electric field gradients and quadrupole couplings", "method": {"name": "r²SCAN", "program": "dft", "known_error": "In our tests on 74 crystals, 83 quadrupole couplings of various elements lay typically 10% from the measured ones, and within 25% four times in five, though small ones can be far off."}, "notes": ["The gradients are for atoms at rest. Vzz is the tensor's principal value of largest size. A coupling is the size of eQVzz/h, for the isotope's tabulated quadrupole moment Q (Stone, IAEA, INDC(NDS)-0833, 2021).", "Spin–orbit coupling is left out, which can move the gradients at and beside Sb. In our tests it moved some heavy elements' by next to nothing, and Bi's in Bi₂Se₃ by over half."], "caution": "Some of these results are doubtful; see the notes after them.", "structure": {"cell": {"a": 3.958, "c": 20.057}, "sites": [["Zr", "6c", 0, 0, 0.2595], ["Ge", "3a", 0, 0, 0], ["Sb", "3b", 0, 0, 0.5]], "relaxed_in": "r²SCAN", "starting_structure": "a calculated one from the Alexandria database"}, "values": {"sites": {"Zr": {"Vzz_1e21_V_per_m2": -0.09, "asymmetry": 0.0, "isotope": "91Zr", "quadrupole_coupling_size_MHz": 0.369, "highest_NQR_line_MHz": 0.111}, "Ge": {"Vzz_1e21_V_per_m2": 0.29, "asymmetry": 0.0, "isotope": "73Ge", "quadrupole_coupling_size_MHz": 1.38, "highest_NQR_line_MHz": 0.229}, "Sb": {"Vzz_1e21_V_per_m2": -2.31, "asymmetry": 0.0, "Vzz_axis": "along c", "isotope": "121Sb", "quadrupole_coupling_size_MHz": 30.3, "highest_NQR_line_MHz": 9.1}}}, "ground_state": {"method": "r²SCAN", "program": "dft", "energy_above_hull_meV_per_atom": 35, "magnetic_order": "none"}, "notes_on_the_results": {"notes": ["By Löwdin's projections, Sb's p orbital along the axis of Vzz holds 1.28 electrons, and the two across it 1.27 each on average. These counts move charge from anions to cations, so they compare only between sites with like neighbours, and to about 0.03 electron. In our tests an imbalance of under 0.2 electron followed the gradient poorly.", "At Zr and Ge, a coarser mesh of k-points may change the gradient by up to a quarter, or by 0.04 × 10²¹ V/m² where it is small."]}, "run_times": {"this_property": ["r²SCAN single point with electric field gradients (4 atoms, 10,976 k-points): 15 s on 16 vCPUs (AMD EPYC).", "r²SCAN single point with electric field gradients (4 atoms, 4,624 k-points): 28 s on 4 vCPUs (AMD EPYC).", "r²SCAN single point (4 atoms, 2,704 k-points): 22 s on 4 vCPUs (AMD EPYC).", "Together these used 7.3 vCPU-minutes."]}}